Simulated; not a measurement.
{"formula": "Zr2MnAu", "space_group": "P4/mmm", "property": "Mössbauer parameters", "of": {"nucleus": "197Au"}, "method": {"name": "r²SCAN", "program": "dft", "known_error": "Those of linear gold(I) were 11 to 38% too small, and those of square-planar gold(III) up to 1.9 mm/s off, most of all where the measured one is near zero. These runs use the DFT code's usual PAW data, as the ground state did."}, "notes": ["The hyperfine field rests on the calculated magnetic order, leaves out its orbital and dipolar parts, which can be as large, and isn't given as a value. It has hardly been tested at this nucleus, and may be several times off.", "Spin–orbit coupling is left out, which can move the gradients at and beside Au. In our tests it moved some heavy elements' by next to nothing, and Bi's in Bi₂Se₃ by over half.", "The gradients are those of the magnetic state, whose order, uneven filling of the orbitals or slight distortion can give a site a gradient or an asymmetry that the structure's symmetry forbids.", "The line was fitted to shifts from −1.47 to +2.45 mm/s, so one outside that range may be further off.", "The remaining notes are on the crystal's structure and ground state.", "r²SCAN can give a metal moments that are too large, or that the real one lacks, and can choose the wrong order."], "caution": "The crystal's structure or ground state is in some doubt; see the notes after the results.", "structure": {"cell": {"a": 3.146, "c": 7.82}, "sites": [["Zr", "2g", 0, 0, 0.2434], ["Mn", "1c", 0.5, 0.5, 0], ["Au", "1d", 0.5, 0.5, 0.5]], "relaxed_in": "r²SCAN", "starting_structure": "a guess, made by putting other elements into a known structure and scaling its cell"}, "values": {"sites": {"Au": {"isomer_shift_mm_per_s": null, "quadrupole_splitting_mm_per_s": -2.39, "Vzz_1e21_V_per_m2": -22.5, "asymmetry": 0, "Vzz_axis": "along c", "contact_hyperfine_field_T": null}}}, "ground_state": {"method": "r²SCAN", "program": "dft", "energy_above_hull_meV_per_atom": 63, "magnetic_order": "ferrimagnetic"}, "notes_on_the_results": {"notes": ["The parameters are for atoms at rest. Velocities are for the γ ray of 77.3 keV. The splitting has the sign of eQVzz, for the ground level's tabulated quadrupole moment Q of +547 mb (Stone, IAEA, INDC(NDS)-0833, 2021).", "At Au the isomer shift comes out as +5.00 mm/s.", "At Au the calculation gives a contact hyperfine field of +63.6 T, counted as positive along the crystal's net spin moment.", "By Löwdin's projections in the DFT code, Au's d orbitals hold 9.57 electrons, and dxy + dx²−y² − (dxz + dyz)/2 − dz² is +0.03, with z along the axis of Vzz. These counts move charge from anions to cations, so they compare only between sites with like neighbours, and to about 0.03 electron. A positive imbalance makes Vzz more positive, but uneven p orbitals, which aren't counted, often outweigh it.", "The isomer shift is against a source in Pt, from the density at the nucleus by a straight line that is fitted to the measured shifts of 12 sites. It misses those by nearly a fifth of their range, so the shift isn't given as a value.", "The remaining notes are on the crystal's structure and ground state.", "The crystal's relaxation moved far from the starting structure."]}, "run_times": {"this_property": ["r²SCAN single point with electric field gradients (4 atoms, 12,500 k-points, spin-polarised): 70 s on 16 vCPUs (Intel Xeon).", "r²SCAN single point with electric field gradients on a coarser k-mesh as a check (4 atoms, 5,054 k-points, spin-polarised): 3.2 min on 4 vCPUs (Intel Xeon).", "r²SCAN single point (4 atoms, 3,600 k-points, spin-polarised): 35 s on 16 vCPUs (AMD EPYC).", "Together these used 41 vCPU-minutes."]}}